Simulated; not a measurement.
{"formula": "Zr3PN", "space_group": "Cmcm", "property": "orbital make-up of the electronic states", "method": {"name": "r²SCAN, with Löwdin's projections of the states", "program": "our DFT code", "known_error": "In our tests on 61 crystals, our DFT code and VASP agreed within 0.05 eV on a centre and 1 point on a share nine times in ten, but another choice of orbitals often changes a share by 10 to 60% of itself, and typically moves a centre by 0.1 eV, or by 0.3 for an early metal's d and 0.7 for a metal's p."}, "notes": ["Our DFT code projects the states on free atoms' orbitals, made orthogonal by Löwdin's method, and our own script averages over energy, so counts and shares are approximate.", "A shell's centre is the mean energy of the middle 80% of its filled states, over all its element's atoms, and its marks are the means around their 10% and 90% points. Its count includes its share of the bonds, so a formally empty shell has one too.", "What a shell has below the lowest energy that is counted, as in the 2s bands of N, O and F, is left out, so its count can be short.", "Energies are from the Fermi level, and states are counted down to −12 eV. A shell may have gaps between its marks, so its centre is a mean and needn't be a level. Weight in a distant band can pull a mark far out, and the centre too.", "Densities of states are of both spins, and are converged to about 5%, except beside narrow peaks and in dips. Those at the Fermi level are averaged over about 0.1 eV, so beside a steep edge they take in its tail.", "The rest of the states lies in shells that aren't named, such as most elements' outer s, or in no orbital, as between the atoms. Most metals' empty p shells aren't projected on, so their neighbours' counts and shares take in part of that weight."], "structure": {"cell": {"a": 3.452, "b": 11.055, "c": 8.421}, "sites": [["Zr", "4c", 0, 0.0639, 0.25], ["Zr", "8f", 0, 0.3654, 0.0574], ["P", "4c", 0, 0.7445, 0.25], ["N", "4a", 0, 0, 0]], "relaxed_in": "r²SCAN", "starting_structure": "a calculated one from the Alexandria database"}, "values": {"filled_shells": {"Zr 4d": {"electrons_per_atom": 2.9, "centre_eV": -2.68, "lower_mark_eV": -6.2, "upper_mark_eV": -0.6}, "P 3p": {"electrons_per_atom": 3.7, "centre_eV": -4.29, "lower_mark_eV": -5.8, "upper_mark_eV": -2.7}, "N 2p": {"electrons_per_atom": 4.1, "centre_eV": -4.94, "lower_mark_eV": -6.0, "upper_mark_eV": -3.7}}, "states_at_the_fermi_level_per_eV_per_atom": 0.33, "mean_states_per_eV_per_atom_in_ranges_from_the_fermi_level": {"−1.5 to 0 eV": 0.5, "−0.3 to 0 eV": 0.29, "0 to 0.3 eV": 0.39, "0 to 1.5 eV": 0.49}, "shares_at_the_fermi_level_percent": {"Zr 4d": 82, "P 3p": 5, "N 2p": 4, "the rest": 9}, "states_at_the_fermi_level_per_eV_per_atom_of_its_element": {"Zr 4d": 0.45, "P 3p": 0.081, "N 2p": 0.067}}, "ground_state": {"method": "r²SCAN", "program": "our DFT code", "energy_above_hull_meV_per_atom": 0, "magnetic_order": "none"}, "notes_on_the_results": {"notes": ["Within 1.5 eV of the Fermi level the density of states, per eV and atom and averaged over about 0.1 eV, is highest (0.84) at −0.95 eV. It stays above half of that from −2.08 to −0.68 eV, which reaches beyond those 1.5 eV. Within 1.5 eV of the Fermi level it is lowest (0.29) at −0.25 eV."]}, "run_times": {"this_property": ["Our DFT code, r²SCAN single point with density of states (10 atoms, 605 k-points, 3,200-point k-mesh for the density of states): 27 s on 16 vCPUs (AMD EPYC)."]}}